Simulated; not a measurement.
{"formula": "Mg5HfAu6", "space_group": "Immm", "property": "electric field gradients and quadrupole couplings", "method": {"name": "r²SCAN", "program": "dft", "known_error": "In our tests on 74 crystals, 83 quadrupole couplings of various elements lay typically 10% from the measured ones, and within 25% four times in five, though small ones can be far off."}, "notes": ["Spin–orbit coupling is left out, which can move the gradients at and beside Hf and Au. In our tests it moved some heavy elements' by next to nothing, and Bi's in Bi₂Se₃ by over half."], "caution": "Some of these results are doubtful; see the notes after them.", "structure": {"cell": {"a": 4.669, "b": 6.595, "c": 14.016}, "sites": [["Mg", "2a", 0, 0, 0], ["Mg", "4i", 0, 0, 0.3301], ["Mg", "4j", 0.5, 0, 0.167], ["Hf", "2d", 0.5, 0, 0.5], ["Au", "4h", 0, 0.2426, 0.5], ["Au", "8l", 0, 0.2494, 0.1638]], "relaxed_in": "r²SCAN", "starting_structure": "a calculated one from the Alexandria database"}, "values": {"sites": null}, "ground_state": {"method": "r²SCAN", "program": "dft", "energy_above_hull_meV_per_atom": 20, "magnetic_order": "none"}, "notes_on_the_results": {"notes": ["The gradients are for atoms at rest. Vzz is the tensor's principal value of largest size, in 10²¹ V/m², and η its asymmetry. C_Q is the size of eQVzz/h, for ¹⁹⁷Au, which has spin 3/2 and Q = +547 mb (Stone, IAEA, INDC(NDS)-0833, 2021). A site's number counts its element's sites in the structure's order. None is given as a value, since a gradient at Au didn't settle.", "The gradient at Au1 didn't settle, since its Vzz of about +2.54 changes by 0.77 on a coarser mesh of k-points.", "At Au2, Vzz = −4.29 along its bonds to Hf and Mg and η = 0.10, so ¹⁹⁷Au has C_Q = 56.7 MHz and its NQR line at 28.4 MHz. A coarser mesh of k-points changes it by 14%.", "By Löwdin's projections, Au2's d orbitals hold 9.77 electrons, and dxy + dx²−y² − (dxz + dyz)/2 − dz² is +0.05, with z along the axis of Vzz. These counts move charge from anions to cations, so they compare only between sites with like neighbours, and to about 0.03 electron. A positive imbalance makes Vzz more positive, but uneven p orbitals, which aren't counted, often outweigh it.", "Vzz at other sites: Mg1 −0.95, Mg2 −0.42 (with η = 0.89, so of unsure sign), Mg3 −0.23, Hf −4.69.", "At another element's site that isn't called unsure, a coarser mesh of k-points may change the gradient by up to a quarter, or by 0.04 × 10²¹ V/m² where it is small.", "The remaining notes are on the crystal's structure and ground state.", "The crystal's relaxation began in space group C2/m with 12 atoms in the primitive cell, and ended within 0.03 Å of the higher symmetry of space group Immm."]}, "run_times": {"this_property": ["r²SCAN single point with electric field gradients, 2 runs (12 atoms, 800 eV cutoff): 38 s (432 k-points) and 2.1 min (960 k-points) on 16 vCPUs (AMD EPYC).", "r²SCAN single point (12 atoms, 432 k-points): 26 s on 16 vCPUs (AMD EPYC).", "Together these used 51 vCPU-minutes."]}}